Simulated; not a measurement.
{"formula": "MnNbVO6", "space_group": "Cm", "property": "effective masses", "method": {"name": "r²SCAN+U without spin–orbit coupling or phonons, as the bare bands' conductivity masses, averaged over each edge's carriers at 300 K", "program": "The DFT code and BoltzTraP2 26.3.1"}, "notes": ["A carrier's mass is the harmonic mean over directions.", "The distance to the next band is the least at one k-point, among the states within 0.1 eV of the edge.", "The moments are held in their order, which a real crystal may have lost at 300 K. Another order, even of nearly the same energy, can halve or double a heavy mass.", "Values are capped at 50 mₑ. A heavier mass is only rough, and the interpolation's noise can make it far too light.", "These masses can depend strongly on the U, and with the same U two codes differed by a quarter in one of our tests. Real carriers in such a crystal may hop as small polarons, which are left out.", "The remaining notes are on the crystal's structure and ground state.", "In our tests on oxides of divalent Mn or Ni, the gap in r²SCAN with a U was mostly too narrow, by up to 1.8 eV.", "r²SCAN+U can choose the wrong magnetic order, or give one to a crystal that really has none."], "caution": "Some of these results are doubtful; see the notes after them.", "structure": {"cell": {"a": 9.576, "b": 3.645, "c": 6.77, "beta": 114.39}, "sites": [["Mn", "2a", 0, 0, 0], ["Nb", "2a", 0.1835, 0, 0.6362], ["V", "2a", 0.8145, 0, 0.3481], ["O", "2a", 0.0184, 0, 0.7059], ["O", "2a", 0.3053, 0, 0.4169], ["O", "2a", 0.3506, 0, 0.8943], ["O", "2a", 0.663, 0, 0.1104], ["O", "2a", 0.6942, 0, 0.5458], ["O", "2a", 0.9713, 0, 0.2912]], "relaxed_in": "r²SCAN+U (U = 1.7 eV on Mn and 1 eV on V)", "starting_structure": "a calculated one from the Open Quantum Materials Database"}, "values": {"electron_mass_mₑ": 3.9, "electron_masses_by_direction_mₑ": {"along b": 1.5, "along a": 12, "normal to the ab plane": "over 50"}, "electron_density_of_states_mass_mₑ": 11, "effective_density_of_conduction_states_at_300_K_per_cm3": 9.5e+20, "distance_to_the_next_conduction_band_of_its_spin_eV": 0.15, "hole_mass_mₑ": 3.7, "hole_masses_by_direction_mₑ": {"along a": 1.4, "along b": 10, "normal to the ab plane": "over 50"}, "hole_density_of_states_mass_mₑ": 4.5, "effective_density_of_valence_states_at_300_K_per_cm3": 2.4e+20, "distance_to_the_next_valence_band_of_its_spin_eV": 0.72}, "ground_state": {"method": "r²SCAN+U", "program": "dft", "energy_above_hull_meV_per_atom": 36, "magnetic_order": "antiferromagnetic"}, "notes_on_the_results": {"notes": ["Electrons: 1.48 mₑ along b, 11.7 along a and 940 normal to the ab plane, with a harmonic mean of 3.93. Their density-of-states mass, with all bands and valleys, is 11.2 mₑ. At the edge's own wavevector, the next band of its spin lies 0.19 eV higher. Among the states within 0.1 eV of the edge, that vertical distance falls to about 0.15 eV.", "Holes: 1.44 mₑ along a, 10.0 along b and 72 normal to the ab plane, with a harmonic mean of 3.70. Their density-of-states mass, with all bands and valleys, is 4.52 mₑ. At the edge's own wavevector, the next band of its spin lies 0.81 eV lower. Among the states within 0.1 eV of the edge, that vertical distance falls to about 0.72 eV.", "The magnetic cell is twice as large as the crystal's primitive cell. That folds the bands, so the next band can be the same one, brought from another wavevector."], "on_the_method": {"known_error": "We have no test on magnets or on bands as narrow as its electrons' and holes', whose masses depend strongly on the functional and the U, and whose real carriers often hop as small polarons."}}, "run_times": {"this_property": ["r²SCAN+U single point with band energies, 6 runs (18 atoms, 200 k-points, spin-polarised): from 13 s (bands at 1 k-point) to 76 s (bands at 320 k-points) on 16 vCPUs (AMD EPYC), summing to 4.7 min.", "BoltzTraP2, band interpolation and Boltzmann transport (18 atoms, 8 bands, 613 irreducible k-points): 8 s on 4 vCPUs (AMD EPYC).", "Together these used 76 vCPU-minutes."]}}